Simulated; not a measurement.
{"formula": "C2H3N", "space_group": "Cmc2_1", "property": "lattice thermal conductivity", "of": {"temperature_K": 300}, "method": {"name": "the phonons' Boltzmann equation with three-phonon, four-phonon and isotope scattering, and wave-like tunnelling between branches, on forces from r²SCAN+rVV10", "program": "The DFT code, phono3py 4.13 and FourPhonon 1.3, with our own scripts for the force constants", "known_error": "In our tests near 300 K, some in PBEsol, crystals that were too anharmonic for this method or had imaginary modes came out at 0.3 to 4 times the measured value."}, "notes": ["An element's sites are numbered in the order in which the structure lists them.", "Wavevectors q are in the reciprocal axes of the conventional cell.", "The remaining notes are on the crystal's structure and ground state.", "In a crystal of molecules, the gap in r²SCAN+rVV10 was typically 35 to 45% narrower than by G₀W₀ in our tests."], "caution": "Some of these results are doubtful; see the notes after them.", "structure": {"cell": {"a": 5.805, "b": 5.113, "c": 7.587}, "sites": [["C", "4a", 0, 0.0627, 0], ["C", "4a", 0, 0.2761, 0.1241], ["H", "4a", 0, 0.1232, 0.5709], ["H", "8b", 0.1531, 0.0746, 0.9168], ["N", "4a", 0, 0.4468, 0.2239]], "relaxed_in": "r²SCAN+rVV10", "starting_structure": "a measured one from the Crystallography Open Database"}, "values": {"conductivity_W_per_m_K": null}, "ground_state": {"method": "r²SCAN+rVV10", "program": "dft", "energy_above_hull_meV_per_atom": 229, "magnetic_order": "none"}, "notes_on_the_results": {"notes": ["The conductivity isn't settled, since the calculation gives its phonons a mean width of 61.0% of their frequencies, counting none as over 100%, which is too wide for the method, whose limit is 8%. That width may be the method's error, since the crystal has stiff bonds, with phonons up to 3104 cm⁻¹, and where such bonds swing, as in a molecular ion, this method can overstate four-phonon scattering. Without four-phonon scattering, whose calculated rates are unsure once they are so high, the mean width would be 2.7%. The fitted force constants give no imaginary phonon.", "Much of the heat would pass by tunnelling between modes, which this method overestimates in a crystal of weakly bound layers, chains or molecules. The solution itself came to 3.38 W/(m K), as a mean over directions. That and the figures below may be far off, and count as no values. In our tests, crystals that were too anharmonic mostly came out at 0.4 to 0.9 times their measured conductivities, but CuI at 4 times. The force constants were fitted to the forces in 118 randomly displaced supercells, with Born charges found by perturbation theory with r²SCAN.", "By direction, the solution came to 3.42 W/(m K) along a, 3.33 along b and 3.40 along c. The lowest isn't settled, since much of it is tunnelling between modes, which this method overestimates across weakly bound layers or chains. The middle principal value, 3.40, may be too high, since 90% of it is tunnelling between modes, which this method overestimates across weakly bound chains or molecules.", "The heat capacity is 1.93 MJ/(m³ K). In displacements as large as classical thermal motion's, the cubic forces are 18% of the harmonic ones. The strongest bonds set that figure, which says little of a loosely held atom. Over all the modes, most of which carry little heat, the phonons' widths are on average 61.0% of their frequencies, and would be 2.7% without four-phonon scattering. Four-phonon collisions make 53% of the scattering of those that carry the heat.", "Half of the heat is carried by phonons below 50 cm⁻¹, and nine tenths below 92, in a spectrum that reaches 3104 and whose widest gap runs from 1463 to 2296. Half is carried by free paths of over 3.2 nm, in modes that hold 1.2% of the heat capacity. Half is carried by phonons that are faster than 2.5 km/s, and half by those that live longer than 1.3 ps. These medians follow whichever modes still carry the heat, so more scattering can raise them.", "By frequency, 35% of the heat is carried below 40 cm⁻¹, and from there, in steps of 20 cm⁻¹, the shares are 26, 21, 11 and 5%, with 2% above 120. By branch, counted from the lowest at each wavevector, the first 6 carry 34, 28, 27, 4, 5 and 2%, and the other 30 together 1%.", "These are the 8 modes with the largest shares of the heat on this mesh of 630 wavevectors, each with its number of equivalent wavevectors, its frequency, speed and lifetime, and their joint share: branch 3 at q = (1/7, 0, 0), ×2, 36 cm⁻¹, 4.2 km/s, 3.0 ps, 3.4%; branch 3 at q = (0, 0, 1/5), ×2, 36 cm⁻¹, 4.0 km/s, 2.7 ps, 2.9%; branch 3 at q = (1/7, 1/9, 0), ×4, 43 cm⁻¹, 3.8 km/s, 1.8 ps, 2.7%; branch 3 at q = (0, 1/9, 1/5), ×4, 54 cm⁻¹, 4.3 km/s, 1.3 ps, 2.5%; branch 3 at q = (1/7, 0, 1/5), ×4, 51 cm⁻¹, 4.0 km/s, 1.4 ps, 2.4%; branch 3 at q = (0, 1/9, 0), ×2, 33 cm⁻¹, 4.4 km/s, 2.4 ps, 2.4%; branch 2 at q = (1/7, 1/9, 0), ×4, 32 cm⁻¹, 2.8 km/s, 2.9 ps, 2.3%; branch 2 at q = (1/7, 0, 1/5), ×4, 32 cm⁻¹, 2.8 km/s, 2.5 ps, 2.2%. The modes nearest Γ also stand for the longer waves that the mesh misses, so their shares, and those of the lowest frequencies, depend on the mesh. The four-phonon rates are sampled at random, so the lifetime and share of a mode that is scattered mostly that way can be far off.", "It would be 26% higher without four-phonon scattering, the same with one isotope of each element, and the same by relaxation times. Tunnelling between modes gives 90% of it, or 3.0 W/(m K), which is left out of the shares of the heat above. In grains of 100 nm, whose walls scatter every phonon, it is 3.36 W/(m K), or 99% as much. That includes 3.0 W/(m K) of tunnelling, which was calculated again with the walls' scattering added to the modes' widths. Of the heat in those grains, tunnelling aside, half is carried below 51 cm⁻¹ and nine tenths below 93, and the lowest three branches carry 88%. Tunnelling isn't calculated again for the mean values without four-phonon scattering and with one isotope of each element, but is held at 3.0 W/(m K).", "By the fitted force constants, the lowest optical mode at Γ is 90 cm⁻¹, moving the atoms mostly along a, with 51% of its kinetic energy on C (31% on C2 and 21% on C1) and 44% on N; and the lowest mode of the waves that double the cell, at q = (0, 0, 1/2), is 55 cm⁻¹, moving the atoms mostly along a, with 56% of its kinetic energy on C (28% on C2 and 28% on C1) and 37% on N. A mode can be low because its atoms are heavy, so these shares needn't show which atom is held most loosely.", "At 300 K its phonons are strongly damped. Heat then also shifts their frequencies, which is left out, and can change the value by a third or more. The widths and the four-phonon share may be too high, and the conductivity too low, since the crystal has stiff bonds, with phonons up to 3104 cm⁻¹, and where such bonds swing, as in a molecular ion, this method can overstate four-phonon scattering. Hydrogen's zero-point motion is large, and its effect on the force constants is left out. In our test, r²SCAN gave LiH 1.5 times its measured conductivity, and NaH 3 times a pressed pellet's.", "A separate calculation of its harmonic spectrum, by frozen waves, found no imaginary mode at its own wavevectors.", "The remaining notes are on the crystal's structure and ground state.", "Its volume ends 13% smaller and its cell's a ends 6% shorter than in the measured structure from which it began. The calculation leaves out thermal and zero-point expansion.", "Another structure of this formula, in space group P2_12_12_1, made of separate C₄H₆N₂ molecules, lies 87 meV per atom below the crystal."]}, "run_times": {"this_property": ["Drawing of randomly displaced supercells: 2 s on 4 vCPUs (AMD EPYC).", "r²SCAN+rVV10 single point, 94 runs: from 3 s (60 atoms, 2×2×2 k-mesh) to 13 s (48 atoms, 12 k-points) on 16 vCPUs, summing to 8.2 min.", "r²SCAN+rVV10 single point, 28 runs: from 8 s (36 atoms, 12 k-points) to 14 s (48 atoms, 2×2×2 k-mesh) on 4 vCPUs (Intel Xeon), summing to 5.3 min.", "r²SCAN DFPT permittivity and Born charges with their ground state (12 atoms, 96 k-points, further k-points of its own for the field's response): 9 s on 16 vCPUs (Intel Xeon).", "phono3py and FourPhonon, phonon Boltzmann transport with three-phonon scattering and randomly sampled four-phonon processes, after a fit of force constants to given forces (12 atoms, 630 three-phonon q-points): 3.6 min on 16 vCPUs (AMD EPYC).", "Together these used 3.5 vCPU-hours."]}}